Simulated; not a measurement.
{"formula": "La2O2(O2)", "space_group": "C2/m", "property": "band gap", "method": {"name": "HSE06, without phonons or spin–orbit coupling, but for the values that name the coupling", "program": "dft"}, "notes": ["HSE06's band edges were sought on its k-mesh, at points where the ground state's bands lie at or near their edges, and where its own levels pointed to a narrower gap. So a place that symmetry doesn't fix is usually taken from those bands, and is only rough.", "Coordinates of k are in the reciprocal axes of the conventional cell."], "caution": "The crystal's structure or ground state is in some doubt; see the notes after the results.", "values": {"band_gap_eV": 4.52, "gap_type": "indirect", "valence_top_at": "zone-boundary point k = (1, 0, 0)", "conduction_bottom_at": "near k = (0, 0.53, 0)", "least_direct_gap_eV": 4.64, "least_direct_gap_at": "near k = (0, 0.53, 0)", "band_gap_with_spin_orbit_eV": 4.52}, "structure": {"cell": {"a": 6.339, "b": 4.373, "c": 6.587, "beta": 93.94}, "sites": [["La", "4i", 0.1978, 0, 0.7335], ["O", "4g", 0, 0.3312, 0], ["O", "4i", 0.1787, 0, 0.3673]], "relaxed_in": "r²SCAN", "starting_structure": "a calculated one from the Alexandria database"}, "ground_state": {"method": "r²SCAN", "program": "dft", "energy_above_hull_meV_per_atom": 37, "band_gap_eV": 3.22, "magnetic_order": "none"}, "notes_on_the_results": {"notes": ["Spin–orbit coupling doesn't change the gap in r²SCAN on this structure, and so is taken not to change HSE06's.", "The remaining notes are on the crystal's structure and ground state.", "The crystal lies 37 meV per atom above another structure of this formula, one built by analogy with a form of NdO₂, in space group C2/m too but with its atoms arranged differently."], "on_the_method": {"known_error": "In our tests on crystals other than halides to which it gave 4 to 6 eV, HSE06 missed 14 measured band gaps by 0.4 eV on average, nearly always too narrow, and 28 edges of absorption by as much, either way."}}, "run_times": {"this_property": ["HSE06 single point with band energies (6 atoms, 63 k-points, bands at 7 k-points): 11 s on 16 vCPUs (AMD EPYC).", "r²SCAN+SOC single point with band energies (6 atoms, 108 k-points, with a search for the band edges over many further k-points): 6 s on 16 vCPUs (AMD EPYC).", "Together these used 4.5 vCPU-minutes.", "Of these, the runs added for a study of the band edges with spin–orbit coupling (methods run: r²SCAN+SOC) used 96 vCPU-seconds.", "A calculation may also rest on runs that weren't added for it."]}}